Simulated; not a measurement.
{"formula": "Rb3TlCe3Se8", "space_group": "R-3m", "property": "electric field gradients and quadrupole couplings", "method": {"name": "r²SCAN+rVV10", "program": "dft", "known_error": "In our tests on 74 crystals, none a known magnet or with a U, 83 quadrupole couplings lay typically 10% from the measured ones, but small ones can be far off, and in four salts with nearly degenerate d orbitals Fe's Mössbauer splittings were mostly 1.6 to 3 times too large."}, "notes": ["The gradients are for atoms at rest. Vzz is the tensor's principal value of largest size. A coupling is the size of eQVzz/h, for the isotope's tabulated quadrupole moment Q (Stone, IAEA, INDC(NDS)-0833, 2021). A site's number counts its element's sites in the structure's order.", "Spin–orbit coupling is left out, which can move the gradients at and beside Tl and Ce. In our tests it moved some heavy elements' by next to nothing, and Bi's in Bi₂Se₃ by over half.", "We haven't compared a gradient at Tl with measurement, so the known error doesn't cover it.", "The gradients are those of the magnetic state, whose order, uneven filling of the orbitals or slight distortion can give a site a gradient or an asymmetry that the structure's symmetry forbids. Where it makes a site's atoms differ, the largest is given. An NQR line leaves out the hyperfine field of that order, which would split it.", "The remaining notes are on the crystal's structure and ground state.", "r²SCAN leaves the 4f electron of trivalent Ce at the Fermi level, which can make an insulator a metal. A partly filled 4f shell has several states in r²SCAN, and a calculation can end in one that is up to 0.1 eV per atom above the lowest.", "r²SCAN+rVV10 can give a metal moments that are too large, or that the real one lacks, and can choose the wrong order."], "caution": "Some of these results are doubtful; see the notes after them.", "structure": {"cell": {"a": 8.519, "c": 23.939}, "sites": [["Rb", "9d", 0.5, 0, 0.5], ["Tl", "3a", 0, 0, 0], ["Ce", "9e", 0.5, 0, 0], ["Se", "6c", 0, 0, 0.2664], ["Se", "18h", 0.1645, 0.8355, 0.6004]], "relaxed_in": "r²SCAN+rVV10", "starting_structure": "a calculated one from the Alexandria database"}, "values": {"sites": {"Rb": {"Vzz_1e21_V_per_m2": -4.38, "asymmetry": 0.63, "Vzz_axis": "along c", "isotope": "87Rb", "quadrupole_coupling_size_MHz": 14.1, "highest_NQR_line_MHz": 7.52}, "Tl": {"Vzz_1e21_V_per_m2": 0.64, "asymmetry": 0.0}, "Ce": {"Vzz_1e21_V_per_m2": null}, "Se1": {"Vzz_1e21_V_per_m2": 0.48, "asymmetry": 0.0}, "Se2": {"Vzz_1e21_V_per_m2": 14.8, "asymmetry": 0.06}}}, "ground_state": {"method": "r²SCAN+rVV10", "program": "dft", "energy_above_hull_meV_per_atom": 72, "magnetic_order": "ferromagnetic", "kind_of_order_is_decided_in_this_method": false}, "notes_on_the_results": {"notes": ["In 10²¹ V/m², Vzz comes out as +4.23 (asymmetry 0.13) at Ce. That isn't given as a value, since the f shell may be partly filled, and this calculation can't be relied on for which of its orbitals are filled.", "At Tl, Se1 and Se2, a coarser mesh of k-points may change the gradient by up to a quarter, or by 0.04 × 10²¹ V/m² where it is small.", "The remaining notes are on the crystal's structure and ground state.", "The magnetic order is undecided, since the lowest states are too close to rank with confidence."]}, "run_times": {"this_property": ["r²SCAN+rVV10 single point with electric field gradients, 2 runs (15 atoms, spin-polarised): 2.6 min (432 k-points) and 3.2 min (6×6×6 k-mesh) on 16 vCPUs (Intel Xeon)."]}}